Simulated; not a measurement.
{"formula": "MnNi4Ga3", "space_group": "R-3m", "property": "surface energy and work function", "of": {"face": "(0 1 -1 8)", "termination": "MnNi4Ga3, with MnNi4Ga3 at 2.04 Å beneath it as cut"}, "method": {"name": "r²SCAN on a slab", "program": "dft", "known_error": "In our r²SCAN tests on four faces of Fe and Ni, work functions were 0.25 to 1.0 eV too low, and Fe's mean surface energy matched measurement; other magnets' are untested."}, "notes": ["The slab was started in the crystal's magnetic order, and no other was tried at the face.", "The surface stress is rough: in our test on one face of a metal, it went from 0.8 to 1.9 N/m with the mesh and the thickness.", "The moments are sizes, for each element's outermost atoms, however deep those lie. Each is within a sphere whose radius is about 0.4 of its atom's shortest bond, so a change in that bond at the face changes the value by that alone.", "The slab is bare and stoichiometric. A learned potential (PET-OMat) chose its cut and starting positions, from which r²SCAN relaxed it. A reconstruction may have been missed, and no other thickness was tried.", "The remaining notes are on the crystal's structure and ground state.", "r²SCAN can give a metal moments that are too large, or that the real one lacks, and can choose the wrong order."], "structure": {"cell": {"a": 4.072, "c": 20.029}, "sites": [["Mn", "3a", 0, 0, 0], ["Ni", "6c", 0, 0, 0.1276], ["Ni", "6c", 0, 0, 0.3776], ["Ga", "3b", 0, 0, 0.5], ["Ga", "6c", 0, 0, 0.2536]], "relaxed_in": "r²SCAN", "starting_structure": "a calculated one from the Alexandria database", "slab": {"atoms": 48, "thickness_A": 12.2, "surface_cell": {"a": 4.07, "b": 11.53, "gamma": 90.0}}}, "values": {"surface_energy_J_per_m2": 1.42, "work_function_eV": 4.75, "tensile_surface_stress_averaged_over_directions_N_per_m": 3.4, "outer_atoms_move_out_from_slab_middle_A": {"Ga": 0.14, "Ni": -0.14, "Mn": 0.12}, "moment_within_spheres_of_topmost_atoms_μB": {"Ni": 0.33, "Mn": 4.07}, "their_moment_within_spheres_in_the_crystal_μB": {"Ni": {"least": 0.07, "greatest": 0.38}, "Mn": 3.7}}, "ground_state": {"method": "r²SCAN", "program": "dft", "energy_above_hull_meV_per_atom": 26, "magnetic_order": "ferromagnetic"}, "notes_on_the_results": {"notes": ["The cut breaks 25.6 Ni–Ga (2.45 to 2.54 Å), 12.8 Ni–Ni (2.82 to 2.88 Å), 8.5 Ga–Ga (2.93 Å), 8.5 Mn–Ga (2.84 Å) and 8.5 Mn–Ni (2.51 to 2.56 Å) bonds per nm², for the two new faces together."]}, "run_times": {"this_property": ["The learned potential PET-OMat, first guess at the structure, which DFT may not use (8 atoms): 9 s on 4 vCPUs (AMD EPYC).", "The learned potential PET-OMat, screening and relaxations of candidate slabs, 3 runs (at most 96 atoms): from 33 s (1 face) to 3.6 min (15 faces) on 16 vCPUs, summing to 4.7 min.", "r²SCAN relaxation in a fixed cell, 8 runs (spin-polarised, cell with vacuum): from 26 s (16 atoms, 81 k-points, 4 steps) to 7.5 min (48 atoms, 30 k-points, 5 steps) on 16 vCPUs, summing to 29 min.", "r²SCAN single point (48 atoms, 70 k-points, spin-polarised, cell with vacuum): 8 s on one H100 GPU.", "r²SCAN single point, 12 runs (spin-polarised): from 40 s (16 atoms, 196 k-points, cell with vacuum) to 21 min (48 atoms, 56 k-points, cell with vacuum) on 16 vCPUs, summing to 57 min.", "Together these used 24 vCPU-hours and 8 s of an H100.", "These runs were for 8 cuts of its faces together."]}}